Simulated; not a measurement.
{"formula": "LaMgIrZn2", "space_group": "Imm2", "property": "Bader charges", "method": {"name": "r²SCAN, with Bader's analysis of the density", "program": "our DFT code", "known_error": "In our tests on over 100 crystals, our DFT code's and VASP's mean charges of an element differed by 0.01 e in the median, and by about 0.3 e at most, in perchlorates, where our DFT code's match a calculation with all the electrons."}, "notes": ["Sites are numbered by element in the order of the structure's list, and are given only where an element's atoms differ by 0.05 e or more.", "A Bader charge is not an oxidation state: in a salt it's usually smaller, and in an alloy it also counts how the atoms share the space.", "Our own script averages the atoms' charges, and gives any maximum of the density on a bond between two like atoms of a non-metal or metalloid to those atoms.", "Electrons between the atoms, as in an electride, count as an atom's unless the density has a maximum there.", "The values leave out spin–orbit coupling."], "structure": {"cell": {"a": 4.01, "b": 4.1, "c": 12.258}, "sites": [["La", "2a", 0, 0, 0], ["Mg", "2b", 0, 0.5, 0.2274], ["Ir", "2a", 0, 0, 0.5782], ["Zn", "2a", 0, 0, 0.3719], ["Zn", "2b", 0, 0.5, 0.7255]], "relaxed_in": "r²SCAN", "starting_structure": "a calculated one from the Alexandria database"}, "values": {"mean_charges_e": {"La": 1.48, "Mg": 1.5, "Ir": -1.88, "Zn": -0.56}, "charges_of_unlike_sites_e": {"Zn1": -0.77, "Zn2": -0.34}, "mean_basin_volumes_Å3": {"La": 21.9, "Mg": 6.7, "Ir": 28.4, "Zn": 21.9}}, "ground_state": {"method": "r²SCAN", "program": "our DFT code", "energy_above_hull_meV_per_atom": 54, "magnetic_order": "none"}, "run_times": {"this_property": ["Our DFT code, r²SCAN single point with Bader charges (5 atoms, 864 k-points): 28 s on 4 vCPUs (AMD EPYC)."]}}